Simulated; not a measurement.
{"formula": "KScMo2O8", "space_group": "P-3m1", "property": "point defect", "of": {"defect": "O vacancy", "site": ["O", "2d", "1/3", "2/3", 0.0042]}, "method": {"name": "r²SCAN supercell at one k-point, searched from several starting structures in PBEsol, corrected for its size, and set against HSE06's band edges", "program": "VASP 6.6.1, with our DFT code for the band edges and the permittivity, and pydefect 0.10.1 for the correction", "known_error": "Seven anion vacancies' levels were 0.6 eV from measured ones on average; formation energies were 0.5 eV off for Schottky and Frenkel pairs, nearly all in halides, and a like calculation of neutral oxygen vacancies was 0.8 eV off."}, "notes": ["The remaining notes are on the crystal's structure and ground state.", "In a wide-gap oxide of Ti, V, Nb, Ta, Mo or W, the gap in r²SCAN is typically 0 to 15% below the measured edge of absorption, by our tests."], "caution": "Some of these results are doubtful; see the notes after them.", "structure": {"cell": {"a": 5.793, "c": 7.171}, "sites": [["K", "1a", 0, 0, 0], ["Sc", "1b", 0, 0, 0.5], ["Mo", "2d", "1/3", "2/3", 0.2441], ["O", "2d", "1/3", "2/3", 0.0042], ["O", "6i", 0.1652, 0.8348, 0.3232]], "relaxed_in": "r²SCAN", "starting_structure": "a calculated one from the Materials Project"}, "values": {"stable_charges": null, "transition_levels": null, "formation_energy_with_fermi_level_at_valence_band_top_eV": null, "formation_energy_with_fermi_level_in_mid_gap_eV": null}, "ground_state": {"method": "r²SCAN", "program": "our DFT code", "energy_above_hull_meV_per_atom": 0, "magnetic_order": "none"}, "notes_on_the_results": {"notes": ["Charges from +2 to −2 were calculated, in a supercell of 72 atoms whose images lie 10.0 Å apart. There, at one mean-value k-point, away from Γ, VASP relaxed ten defect structures with PBEsol, and then, with r²SCAN, the best at each charge that the defect held. A relaxation stops, often at its first step in the second functional, once it is predicted to gain under 4 meV more in the first or 8 meV in the second, and that gain is counted. One that runs out of steps may have up to 50 meV left. The size correction (after Kumagai and Oba) uses a static permittivity of 5.6 to 9.7 by axis. Of two sites it is on the one that is lowest at a charge of +2, by 0.56 eV in PBEsol. Its other charges were started only there, and on another site its levels may differ.", "The band edges are HSE06's, by our DFT code, 5.2 eV apart. Aligned by the mean electrostatic potential, HSE06's valence-band top lies 0.68 eV below r²SCAN's, and its conduction-band bottom 0.41 eV above r²SCAN's, whose gap is 4.11 eV with the supercell's settings. Unless it is said below, a deep level stays put while those edges move, so its depth changes by that edge's shift.", "The defect's levels aren't settled, since the perfect crystal itself may gain by the distortion that the defect sets off.", "What follows is what came out all the same, and none of it is settled. As the Fermi level rises through the gap, the defect's charge goes from +2 to 0. (+2/0) lies 3.67 eV above the valence-band top and 1.52 eV below the conduction-band bottom. It takes more than one electron at once, but there the charge +1 lies 0.09 eV higher, so near that a negative U isn't shown.", "At a charge of +2, one O atom nearby moves 2.8 Å, into the empty site (so that the vacancy is then on that atom's site), and then has 2 Mo at 1.90 Å, while one other O atom moves 2.6 Å towards the site. At a charge of 0, its nearest Mo (at first 1.72 Å away) moves about 0.3 Å outwards.", "Formation energy, not settled: 0.13 eV with the Fermi level in mid-gap (−5.06 eV at the valence-band top and 2.28 eV at the conduction-band bottom), under the conditions of growth that favour the defect most, with a chemical potential, counted from the element at 0 K, of −2.49 eV for O, in equilibrium with solid MoO₂ from the Materials Project, solid Sc₂O₃ from the Materials Project and solid K₅ScMo₄O₁₆ (structure by analogy). Under the conditions that favour it least, it costs 1.39 eV more. Where the energy is below zero, the defect would form until it had moved the Fermi level.", "At a charge of 0 the defect can capture a hole from the valence-band top, which frees 3.58 eV. Its luminescence isn't settled, since its levels aren't, so these numbers are only for information. The atoms then rearrange, by 23.7 amu^½ Å in mass-weighted distance, and give 1.04 eV to phonons, so the emission peaks at 2.54 eV. Of that relaxation, 0.35 eV is the correction for the cell's size, mostly for the ions' polarisation beyond it. The motion and its forces are only those within the cell. An atom moves by 1.5 Å or more, so that distance is too long if a like site lies nearer. By the forces that set off that motion, the phonons' mean energy is 52 meV, and so the Huang–Rhys factor is 20. That makes the band 0.55 eV wide at half its height in the cold, and 0.63 eV at 300 K. The two states' parabolas cross 1.5 eV up, which is the classical barrier to capture without light. Any error in HSE06's gap passes into these energies. This capture is at the level (+1/0), 3.58 eV above the valence-band top and 1.61 eV below the conduction-band bottom. That isn't among the levels above, since the state at a charge of +1 misses being stable by 0.09 eV where it comes nearest. In that state, with one unpaired electron and 76% of the atoms' spin on two Mo, one O atom nearby moves 2.8 Å, into the empty site (so that the vacancy is then on that atom's site), and then has 2 Mo at 1.90 Å, while one other O atom moves 2.7 Å towards the site.", "At a charge of +2 the vacancy has moved from the site that is named to a neighbouring one, which may be of another kind. Only the nearest neighbours are listed, so longer bonds may be left out."]}, "run_times": {"this_property": ["Our DFT code, r²SCAN single point (12 atoms, 4×4×4 k-mesh): 7 s on 4 vCPUs (AMD EPYC).", "Our DFT code, HSE06 single point with band energies (12 atoms, 36 k-points, bands at 1 k-point): 24 s on 16 vCPUs (AMD EPYC).", "Our DFT code, r²SCAN single point with band energies (12 atoms, 100 k-points, bands at 4 k-points): 8 s on 4 vCPUs (AMD EPYC).", "Our DFT code, r²SCAN DFPT Γ-point phonons, permittivity and Born charges with their ground state (12 atoms, 4×4×4 k-mesh, further k-points of its own for the field's response): 20 s on 16 vCPUs (AMD EPYC).", "pydefect, finite-size charge corrections, 13 runs: 2 to 3 s each on 4 vCPUs, summing to 28 s.", "Its runs, timed or not, include those on the perfect crystal, and any on an element, but not those behind its hull of competing phases."]}}